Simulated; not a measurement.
{"formula": "YFe2Si2", "space_group": "I4/mmm", "property": "phonon-limited electrical resistivity", "method": {"name": "An attempt at harmonic phonons and their coupling to each spin's electrons by linear response in PBEsol, without spin–orbit coupling", "program": "dft", "known_error": "It leaves out magnons and disorder of the spins, and in our tests it gave 0.24 to 0.79 times the measured resistivities of seven magnets that are ordered at 300 K, and Fe's current a polarisation of 21%, against 77% measured in a film (arXiv:2412.20531)."}, "notes": ["It's in PBEsol since the DFT code's linear response in r²SCAN doesn't take magnets.", "The remaining notes are on the crystal's structure and ground state.", "r²SCAN can give a metal moments that are too large, or that the real one lacks, and can choose the wrong order."], "caution": "The crystal's structure or ground state is in some doubt; see the notes after the results.", "structure": {"cell": {"a": 3.863, "c": 10.454}, "sites": [["Y", "2a", 0, 0, 0], ["Fe", "4d", 0, 0.5, 0.25], ["Si", "4e", 0, 0, 0.3857]], "relaxed_in": "r²SCAN", "starting_structure": "a calculated one from the Materials Project"}, "values": {"resistivity_300K_microohm_cm": null}, "ground_state": {"method": "r²SCAN", "program": "dft", "energy_above_hull_meV_per_atom": 0, "magnetic_order": "ferromagnetic"}, "notes_on_the_results": {"notes": ["No value is given. PBEsol loses its moments, so the response would be of another state than the ground state's. Either state may be the real one.", "The remaining notes are on the crystal's structure and ground state.", "Learned potentials relaxed some other structures of this formula and put them higher, and DFT didn't calculate them, so one may still be lower."]}, "run_times": {"this_property": ["PBEsol single point, 2 runs (5 atoms, spin-polarised): 6 s (147 k-points) and 10 s (1,200 k-points) on 4 vCPUs (AMD EPYC).", "PBEsol relaxation, 2 runs (5 atoms, 512 k-points, spin-polarised): 8 s (2 steps) and 21 s (9 steps) on 4 vCPUs (AMD EPYC).", "Together these used 3.0 vCPU-minutes."]}}